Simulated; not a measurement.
{"formula": "Ba2Ir2In3Sn", "space_group": "Cm", "property": "orbital make-up of the electronic states", "method": {"name": "r²SCAN, with Löwdin's projections of the states", "program": "our DFT code", "known_error": "In our tests on 61 crystals, our DFT code and VASP agreed within 0.05 eV on a centre and 1 point on a share nine times in ten, but another choice of orbitals often changes a share by 10 to 60% of itself, and typically moves a centre by 0.1 eV, or by 0.3 for an early metal's d and 0.7 for a metal's p."}, "notes": ["Our DFT code projects the states on free atoms' orbitals, made orthogonal by Löwdin's method, and our own script averages over energy, so counts and shares are approximate.", "A shell's centre is the mean energy of the middle 80% of its filled states, over all its element's atoms, and its marks are the means around their 10% and 90% points. Its count includes its share of the bonds, so a formally empty shell has one too.", "Energies are from the Fermi level, and states are counted down to −12 eV, or −17 for Ba 5p, In 5s, In 5p, Sn 5s and Sn 5p. A shell may have gaps between its marks, so its centre is a mean and needn't be a level. Weight in a distant band can pull a mark far out, and the centre too.", "Densities of states are of both spins, and are converged to about 5%, except beside narrow peaks and in dips. Those at the Fermi level are averaged over about 0.1 eV, so beside a steep edge they take in its tail.", "The rest of the states lies in shells that aren't named, such as most elements' outer s, or in no orbital, as between the atoms. Most metals' empty p shells aren't projected on, so their neighbours' counts and shares take in part of that weight.", "The empty d shell of Ba is projected on for the shares, and not for the counts.", "The d shell of Ba is wide enough to take in part of the neighbours' states, so its weight at the Fermi level can be too high.", "These states are calculated without spin–orbit coupling, which would split Ba 5p, In 5p, Ir 5d and Sn 5p."], "structure": {"cell": {"a": 11.833, "b": 4.481, "c": 7.99, "beta": 90.23}, "sites": [["Ba", "2a", 0, 0, 0], ["Ba", "2a", 0.1024, 0, 0.5026], ["Ir", "2a", 0.2679, 0, 0.9926], ["Ir", "2a", 0.8306, 0, 0.5046], ["In", "2a", 0.3802, 0, 0.3034], ["In", "2a", 0.3853, 0, 0.6907], ["In", "2a", 0.7196, 0, 0.1957], ["Sn", "2a", 0.7203, 0, 0.8073]], "relaxed_in": "r²SCAN", "starting_structure": "a calculated one from the Open Quantum Materials Database"}, "values": {"filled_shells": {"Ba 5p": {"electrons_per_atom": 5.9, "centre_eV": -13.7, "lower_mark_eV": -14.0, "upper_mark_eV": -13.1}, "Ir 5d": {"electrons_per_atom": 8.3, "centre_eV": -2.16, "lower_mark_eV": -3.8, "upper_mark_eV": -1.0}, "In 5s": {"electrons_per_atom": 1.3, "centre_eV": -5.59, "lower_mark_eV": -8.1, "upper_mark_eV": -1.8}, "In 5p": {"electrons_per_atom": 2.3, "centre_eV": -2.78, "lower_mark_eV": -8.0, "upper_mark_eV": -0.5}, "Sn 5s": {"electrons_per_atom": 1.5, "centre_eV": -7.54, "lower_mark_eV": -9.1, "upper_mark_eV": -3.0}, "Sn 5p": {"electrons_per_atom": 2.9, "centre_eV": -2.97, "lower_mark_eV": -6.6, "upper_mark_eV": -0.6}}, "states_at_the_fermi_level_per_eV_per_atom": 0.45, "mean_states_per_eV_per_atom_in_ranges_from_the_fermi_level": {"−1.5 to 0 eV": 0.64, "−0.3 to 0 eV": 0.46, "0 to 0.3 eV": 0.45, "0 to 1.5 eV": 0.43}, "shares_at_the_fermi_level_percent": {"In 5p": 32, "Ir 5d": 27, "Ba 5d": 18, "Sn 5p": 11, "In 5s": 4, "Sn 5s": 1, "the rest": 7}, "states_at_the_fermi_level_per_eV_per_atom_of_its_element": {"Ba 5d": 0.32, "Ir 5d": 0.49, "In 5s": 0.049, "In 5p": 0.38, "Sn 5s": 0.034, "Sn 5p": 0.41}}, "ground_state": {"method": "r²SCAN", "program": "our DFT code", "energy_above_hull_meV_per_atom": 3, "magnetic_order": "none"}, "notes_on_the_results": {"notes": ["Within 1.5 eV of the Fermi level the density of states, per eV and atom and averaged over about 0.1 eV, is highest (0.91) at −1.10 eV. Within 1.5 eV of the Fermi level it is lowest (0.31) at +1.30 eV."]}, "run_times": {"this_property": ["Our DFT code, r²SCAN single point with density of states, 2 runs (8 atoms, 405 k-points, 2,304-point k-mesh for the density of states): 1.9 to 2.3 min each on 16 vCPUs (AMD EPYC).", "Of these, the runs added for the analysis of the shells (methods run: r²SCAN) used 37 vCPU-minutes.", "Of these, the runs added for the analysis of the Fermi level (methods run: r²SCAN) used 30 vCPU-minutes.", "A calculation may also rest on runs that weren't added for it."]}}